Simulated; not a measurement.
{"formula": "Ti4Zn3Sn", "space_group": "Pmma", "property": "Mössbauer parameters", "of": {"nucleus": "119Sn"}, "method": {"name": "r²SCAN", "program": "dft", "known_error": "In our tests its isomer shifts missed 27 measured ones by 0.12 mm/s on average, and its splittings were typically a quarter off, and too large for tin(II)."}, "notes": ["The parameters are for atoms at rest. Velocities are for the γ ray of 23.87 keV. The splitting has the sign of eQVzz, for the excited level's tabulated quadrupole moment Q of −132 mb (Stone, IAEA, INDC(NDS)-0833, 2021).", "The hyperfine field rests on the calculated magnetic order, leaves out its orbital and dipolar parts, and isn't given as a value. At Sb in Pd₂MnSb it was 15% too large (Phys. Rev. C 13, OSTI 7362589).", "The isomer shift is against CaSnO₃ or SnO₂, from the density at the nucleus by a straight line that is fitted to the measured shifts of 27 sites. How well it ranks similar crystals hasn't been tested.", "Spin–orbit coupling is left out, which can move the gradients at and beside Sn. In our tests it moved some heavy elements' by next to nothing, and Bi's in Bi₂Se₃ by over half.", "The gradients are those of the magnetic state, whose order, uneven filling of the orbitals or slight distortion can give a site a gradient or an asymmetry that the structure's symmetry forbids.", "The remaining notes are on the crystal's structure and ground state.", "r²SCAN can give a metal moments that are too large, or that the real one lacks, and can choose the wrong order."], "values": {"sites": {"Sn": {"isomer_shift_mm_per_s": 1.61, "quadrupole_splitting_mm_per_s": 1.15, "Vzz_1e21_V_per_m2": -13.4, "asymmetry": 0.43, "Vzz_axis": "at 89° to its shortest bond (to Zn)", "contact_hyperfine_field_T": null}}}, "structure": {"cell": {"a": 9.246, "b": 5.743, "c": 4.926}, "sites": [["Ti", "4g", 0, 0.237, 0], ["Ti", "4k", 0.25, 0.2375, 0.3259], ["Zn", "2c", 0, 0, 0.5], ["Zn", "2e", 0.25, 0, 0.825], ["Zn", "2f", 0.25, 0.5, 0.845], ["Sn", "2d", 0, 0.5, 0.5]], "relaxed_in": "r²SCAN", "starting_structure": "a calculated one from the Alexandria database"}, "ground_state": {"method": "r²SCAN", "program": "dft", "energy_above_hull_meV_per_atom": 52, "magnetic_order": "antiferromagnetic"}, "notes_on_the_results": {"notes": ["At Sn the calculation gives a contact hyperfine field of zero.", "By Löwdin's projections, Sn's valence shell holds 1.46 s and 3.64 p electrons, of which the p orbital along the axis of Vzz holds 1.24 electrons, and the two across it 1.20 each on average. These counts move charge from anions to cations, so they compare only between sites with like neighbours, and to about 0.03 electron. In our tests an imbalance of under 0.2 electron followed the gradient poorly. In a few test crystals an s electron was worth about +3.6 mm/s of shift, and a p electron −0.4."]}, "run_times": {"this_property": ["r²SCAN single point with electric field gradients, 2 runs (32 atoms, spin-polarised): 80 s (108 k-points) and 1.9 min (192 k-points) on 16 vCPUs (Intel Xeon).", "r²SCAN single point (32 atoms, 192 k-points, spin-polarised): 2.7 min on 16 vCPUs (Intel Xeon).", "Together these used 95 vCPU-minutes."]}}